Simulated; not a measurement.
{"formula": "RhPt5Cu2", "space_group": "Pbam", "property": "relaxed structure and formation energy", "method": {"name": "r²SCAN", "program": "our DFT code", "known_error": "On alloys and other crystals with few anions or none in our tests, it missed measured formation enthalpies by 0.05 eV per atom and volumes by 1.5% on average. Its competing phases and elements may have used any of our builds. Put on one zero, their energies agreed within 0.13 meV per atom in nine of ten, but about one magnetic run in fifty ended in another state."}, "notes": ["A learned potential took the relaxation's first steps, and DFT finished it. No distortion of lower symmetry was looked for, except any that an order of spins or orbitals brings, so the crystal may be unstable against one.", "The values with spin–orbit coupling rest on a further run, with no atom moved. All the others leave it out. In our tests on six compounds, our DFT code and VASP differed by 0.01 eV per atom on average in the coupling's effect on the formation energy.", "The hull is built from a list of measured and predicted phases of these elements, in the same method. Most of those were relaxed by a learned potential and then loosely by DFT, which in a few left the potential's cell as it was.", "In our tests the cohesive energies of 22 transition metals missed by 0.4 eV per atom on average, and a compound carries its elements' errors in proportion.", "The states at the Fermi level are averaged over about 0.1 eV.", "A label such as Pt1 counts that element's sites, in the structure's order.", "The formation energy is relative to fcc Rh, fcc Pt and fcc Cu.", "Our list of phases has no other structure of this formula, so none was compared."], "structure": {"cell": {"a": 5.441, "b": 10.884, "c": 3.846}, "sites": [["Rh", "2a", 0, 0, 0], ["Pt", "2c", 0, 0.5, 0], ["Pt", "4g", 0.0008, 0.2477, 0], ["Pt", "4h", 0.2475, 0.8777, 0.5], ["Cu", "4h", 0.2493, 0.6254, 0.5]], "relaxed_in": "r²SCAN", "before_relaxation": {"source": "a calculated one from the Alexandria database", "space_group": "Pbam", "cell": {"a": 5.541, "b": 11.099, "c": 3.82}, "sites": [["Rh", "2a", 0, 0, 0], ["Pt", "2c", 0, 0.5, 0], ["Pt", "4g", 0.0012, 0.2475, 0], ["Pt", "4h", 0.2476, 0.8774, 0.5], ["Cu", "4h", 0.2488, 0.6253, 0.5]]}}, "values": {"formation_energy_eV_per_atom": -0.113, "energy_above_hull_meV_per_atom": 17, "cohesive_energy_eV_per_atom": 5.32, "band_gap_eV": 0.0, "states_at_fermi_level_per_eV_per_atom": 0.69, "unenhanced_sommerfeld_coefficient_mJ_per_K2_per_mol_of_atoms": 1.64, "density_g_per_cm3": 17.58, "volume_Å3_per_atom": 14.24, "magnetic_order": "none", "formation_energy_with_spin_orbit_eV_per_atom": -0.102, "band_gap_with_spin_orbit_eV": 0.0, "states_at_fermi_level_with_spin_orbit_per_eV_per_atom": 0.75, "dimensions_of_bonding": 3, "is_polar": false, "nearest_neighbours_Å": {"Pt–Cu": 2.7, "Rh–Pt": 2.7, "Pt–Pt": 2.71}, "neighbours": {"Rh": "8 Pt (6 at 2.70 and 2 at 2.72 Å) and 4 Cu at 2.72 Å [cuboctahedron]", "Pt1": "6 Pt (4 at 2.71 and 2 at 2.75 Å), 2 Rh at 2.72 Å and 4 Cu at 2.72 Å [cuboctahedron]", "Pt2": "1 Rh at 2.70 Å, 4 Cu (2 at 2.71 and 2 at 2.73 Å) and 7 Pt (4 at 2.72 and 3 at 2.75 Å) [cuboctahedron]", "Pt3": "4 Cu at 2.70 to 2.75 Å, 2 Rh at 2.70 Å and 6 Pt (2 at 2.71, 2 at 2.72 and 2 at 2.75 Å) [cuboctahedron]", "Cu": "10 Pt at 2.70 to 2.75 Å and 2 Rh at 2.72 Å [cuboctahedron]"}, "shortest_distances_of_other_pairs_Å": {"Cu–Cu": 3.84, "Rh–Rh": 3.85}, "lowest_mixture_of_other_formulas": [{"formula": "Pt3Cu", "space_group": "Cmmm", "share_of_atoms": 0.5, "formation_energy_eV_per_atom": -0.141, "structure_is_from": "Alexandria"}, {"formula": "RhPt2Cu", "space_group": "Cmmm", "share_of_atoms": 0.5, "formation_energy_eV_per_atom": -0.12, "structure_is_from": "Alexandria"}], "energy_above_that_mixture_meV_per_atom": 17}, "notes_on_the_results": {"notes": ["No lower state came from starting with parallel or opposed spins."]}, "run_times": {"relaxation_and_ground_state": ["The learned potential PET-MAD, first guess at the structure, which DFT may not use (16 atoms): 14 s on 4 vCPUs (AMD EPYC).", "Our DFT code, r²SCAN single point, 5 runs (16 atoms): from 19 s (140 k-points, light settings) to 34 s (192 k-points, light settings) on 4 vCPUs (Intel Xeon), summing to 2.1 min.", "Our DFT code, r²SCAN single point, 9 runs: from 10 s (16 atoms, 140 k-points, spin-polarised, light settings) to 1.8 min (32 atoms, 84 k-points, spin-polarised, light settings) on 16 vCPUs, summing to 6.4 min.", "Our DFT code, r²SCAN relaxation (16 atoms, 180 k-points, 5 steps): 27 s on 16 vCPUs (Intel Xeon).", "Our DFT code, r²SCAN single point with band energies (16 atoms, 210 k-points, bands at 195 k-points): 48 s on 16 vCPUs (Intel Xeon).", "Our DFT code, r²SCAN single point with density of states (16 atoms, 108 k-points, 864-point k-mesh for the density of states): 14 s on 16 vCPUs (Intel Xeon).", "Our DFT code, r²SCAN+SOC single point with density of states (16 atoms, 108 k-points, 864-point k-mesh for the density of states): 85 s on 16 vCPUs (Intel Xeon).", "Together these used 2.6 vCPU-hours."]}}